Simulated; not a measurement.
{"formula": "EuLuPd2", "space_group": "P4/mmm", "property": "electric field gradients and quadrupole couplings", "method": {"name": "r²SCAN", "program": "our DFT code", "known_error": "In our tests on 74 crystals, none a known magnet or with a U, 83 quadrupole couplings lay typically 10% from the measured ones, but small ones can be far off, and in four salts with nearly degenerate d orbitals Fe's Mössbauer splittings were mostly 1.6 to 3 times too large."}, "notes": ["The gradients are for atoms at rest. Vzz is the tensor's principal value of largest size. A coupling is the size of eQVzz/h, for the isotope's tabulated quadrupole moment Q (Stone, IAEA, INDC(NDS)-0833, 2021).", "Spin–orbit coupling is left out, which can move the gradients at and beside Eu and Lu. In our tests it moved some heavy elements' by next to nothing, and Bi's in Bi₂Se₃ by over half.", "The gradient at Pd is what is left of large parts that cancel. In our repeats of gradients over 0.3 × 10²¹ V/m² that passed our other checks, our DFT code's and VASP's sizes differed by over a quarter at 3 of 36 sites of Pd and 12 of 55 of Pt.", "We haven't compared a gradient at Eu with measurement, so the known error doesn't cover it.", "The gradients are those of the magnetic state, whose order, uneven filling of the orbitals or slight distortion can give a site a gradient or an asymmetry that the structure's symmetry forbids. Where it makes a site's atoms differ, the largest is given. An NQR line leaves out the hyperfine field of that order, which would split it.", "The remaining notes are on the crystal's structure and ground state.", "r²SCAN puts Eu's filled 4f levels too high, which narrows the gap of a compound of divalent Eu or closes it, and its volume can be 5% too small.", "r²SCAN can choose the wrong magnetic order in a metal."], "caution": "Some of these results are doubtful; see the notes after them.", "values": {"sites": {"Eu": {"Vzz_1e21_V_per_m2": -9.48, "asymmetry": 0.0, "Vzz_axis": "along c", "isotope": "151Eu", "quadrupole_coupling_size_MHz": 207, "highest_NQR_line_MHz": 62.1}, "Lu": {"Vzz_1e21_V_per_m2": 8.22, "asymmetry": 0.0, "isotope": "175Lu", "quadrupole_coupling_size_MHz": 693, "highest_NQR_line_MHz": 149}, "Pd": {"Vzz_1e21_V_per_m2": -0.79, "asymmetry": 0.0, "isotope": "105Pd", "quadrupole_coupling_size_MHz": 12.5, "highest_NQR_line_MHz": 3.76}}}, "structure": {"cell": {"a": 3.478, "c": 7.185}, "sites": [["Eu", "1a", 0, 0, 0], ["Lu", "1b", 0, 0, 0.5], ["Pd", "2h", 0.5, 0.5, 0.2853]], "relaxed_in": "r²SCAN", "starting_structure": "a calculated one from the Alexandria database"}, "ground_state": {"method": "r²SCAN", "program": "our DFT code", "energy_above_hull_meV_per_atom": 6, "magnetic_order": "ferromagnetic"}, "notes_on_the_results": {"notes": ["At Lu and Pd, a coarser mesh of k-points may change the gradient by up to a quarter, or by 0.04 × 10²¹ V/m² where it is small."]}, "run_times": {"this_property": ["Our DFT code, r²SCAN single point with electric field gradients, 2 runs (4 atoms, spin-polarised): 34 s (4,536 k-points) and 75 s (11,264 k-points) on 16 vCPUs (AMD EPYC)."]}}